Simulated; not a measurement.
{"material": "amorphous Ta₆₀La₂₉Si₆Hf₅ oxide", "family": "amorphous high-κ oxides", "design": {"base": "Ta", "second": "Si", "second_percent": 6, "third": "Hf", "third_percent": 5, "fourth": "La", "fourth_percent": 29, "nitrogen": 0}, "nominal_atomic_percent": {"Hf": 1.58, "La": 9.19, "O": 68.3, "Si": 1.9, "Ta": 19.02}, "method": "The learned potential PET-MAD-S 1.6 cooled 6 melts of about 100 atoms (starting temperature 4000 to 4500 K) at 88 to 99 K/ps, with its pressure corrected to DFT's, to 45% of their starting temperature, and then to 300 K in a few ps. r²SCAN+rVV10 then relaxed each glass's atoms and volume at 0 K. Springs kept the hot anions from pairing. So fast a quench leaves more disorder than a real glass has, and the composition may really crystallise or unmix. VASP then calculated the cells in r²SCAN+rVV10 at one k-point, without spin. A cell counts as relaxed if no force is over 0.15 eV/Å. A learned potential proposes how the ions follow a strain or a field, and directions in which it slides are pinned. That can leave one cell's modulus a fifth too high. The moduli are Voigt's averages, an upper bound. Neighbours are counted within 1.32 times the cation's usual distance to its three nearest anions, and their means are over the cations. The mean bond length averages each kind of bond's median. The formation energy is from the elements' crystals and molecules, whose runs had their own cutoff and k-meshes, with no correction. The electrons' responses are plain r²SCAN's. The spectrum is of independent electrons on a finer mesh, with the empty bands raised by HSE06's shift. Tauc's line is fitted where α is 30,000 to 200,000 per cm, and no gap is given where it ends well below the cells' lowest transitions. The index is at 633 nm, from ε∞ in a finite field, with that spectrum's dispersion.", "check_against_measurements": {"summary": "Against measurements on dense films and bulk glasses of oxides and oxynitrides, this method's mean error, and its root-mean-square error in a change, were: density 1% low and 5% (45 cases); Young's modulus 18% low and 21% (29 cases); index 1% high and 3% (34 cases); dielectric constant κ 3% low and 37% (76 cases); Tauc gap 13% low and 23% (31 cases, and 1 with no value). Over amorphous materials of all sorts, they were 1% high and 2% for 50 bond lengths, and 1% high and 13% for 53 coordination numbers. No formation energy or thermal conductivity was compared.", "properties": {"density": {"bar": "met", "least_change_taken_as_resolved": "12%"}, "Young's modulus": {"bar": "missed, with an error in a change of 21% (23% among films), against a bar of 11% and 64% for predicting no change", "least_change_taken_as_resolved": "26%"}, "refractive index": {"bar": "missed, with an error in a change of 4.1% among films, against a bar of 3.5% and 19% for predicting no change", "least_change_taken_as_resolved": "7%"}, "dielectric constant κ": {"bar": "missed, with an error in a change of 37% (45% among films), against a bar of 15% and 90% for predicting no change", "least_change_taken_as_resolved": "57%"}, "Tauc gap": {"bar": "missed, with an error in a change of 23%, against a bar of 9% and 39% for predicting no change", "least_change_taken_as_resolved": "26%"}, "mean bond length": {"bar": "missed, with an error in a change of 2.7% among films, against a bar of 2% and 22% for predicting no change", "least_change_taken_as_resolved": "4%"}, "mean coordination number": {"bar": "missed, with an error in a change of 13% (15% among films), against a bar of 10% and 69% for predicting no change", "least_change_taken_as_resolved": "17%"}}}, "density_g_per_cm3": {"mean": 7.298, "standard_error": 0.053, "cells": 6}, "youngs_modulus_gpa": {"mean": 93.035, "standard_error": 4.061, "cells": 6}, "refractive_index": {"mean": 2.062, "standard_error": 0.011, "cells": 4}, "static_dielectric_constant": {"mean": 19.249, "standard_error": 1.102, "cells": 4}, "tauc_gap_ev": {"mean": 4.852, "standard_error": 0.073, "cells": 4}, "mean_coordination": {"mean": 6.241, "standard_error": 0.04, "cells": 6}, "mean_bond_length_angstrom": {"mean": 2.171, "standard_error": 0.005, "cells": 6}, "formation_energy_ev_per_atom": {"mean": -3.295, "standard_error": 0.007, "cells": 6}, "reuss_lower_bound_on_youngs_modulus_gpa": 83.963, "neighbours": {"Hf": {"O": {"number": 6.444, "median_distance_angstrom": 2.121}}, "La": {"O": {"number": 7.836, "median_distance_angstrom": 2.534}}, "O": {"Hf": {"number": 0.141, "median_distance_angstrom": 2.121}, "La": {"number": 1.046, "median_distance_angstrom": 2.534}, "Si": {"number": 0.119, "median_distance_angstrom": 1.64}, "Ta": {"number": 1.587, "median_distance_angstrom": 1.976}}, "Si": {"O": {"number": 4.083, "median_distance_angstrom": 1.64}}, "Ta": {"O": {"number": 5.687, "median_distance_angstrom": 1.976}}}, "spectrum": {"note": "Near and below the gap it includes the defect states that so fast a quench leaves.", "photon_energy_ev": [3.9, 4.4, 4.9, 5.4, 5.9, 6.4, 6.9, 7.4, 7.9], "epsilon_2": [0.0, 0.001, 0.051, 0.56, 1.875, 3.772, 5.018, 5.11, 4.759]}, "notes_on_the_results": {"remarks": ["HSE06's highest filled and lowest empty levels at Γ, which may be a defect's, lie 4.36, 4.84, 4.55, 4.80 eV apart in the cells. It puts the six levels on each side of the gap 1.07 eV further apart, on average, than r²SCAN does.", "Tauc's line is fitted to the cells' mean r²SCAN spectrum of independent electrons, raised by that much, where α is 30,000 to 200,000 cm⁻¹. α first reaches 10,000 cm⁻¹ at 5.05 eV and 100,000 cm⁻¹ at 5.60 eV.", "The cells' own indices are 2.043, 2.052, 2.058, 2.095, and those cells' mean density is 7.310 g/cm³."]}, "run_times": ["melt and quench on the learned potential PET-MAD-S 1.6 (with VASP's single points, to correct its pressure), 6 runs (98 to 104 atoms): 6,032 to 8,514 s each on 4 vCPUs (AMD EPYC, Intel Xeon).", "r²SCAN+rVV10 relaxation in VASP, 6 runs (98 to 104 atoms): 497 to 9,189 s each on 16 vCPUs (AMD EPYC, Intel Xeon).", "r²SCAN response to a field in VASP, 4 runs (98 to 101 atoms): 1,964 to 4,275 s each on 16 vCPUs (AMD EPYC, Intel Xeon).", "r²SCAN+rVV10 force constants in VASP, 4 runs (98 to 101 atoms): 1,014 to 1,514 s each on 16 vCPUs (AMD EPYC, Intel Xeon).", "r²SCAN+rVV10 elastic constants in VASP, 6 runs (98 to 104 atoms): 1,031 to 2,067 s each on 16 vCPUs (AMD EPYC, Intel Xeon).", "HSE06 levels in VASP, 4 runs (98 to 101 atoms): 303 to 575 s each on 16 vCPUs (AMD EPYC, Intel Xeon).", "r²SCAN optical spectrum in VASP, 4 runs (98 to 101 atoms): 569 to 954 s each on 16 vCPUs (AMD EPYC, Intel Xeon)."]}